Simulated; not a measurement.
{"formula": "ZnWO4", "space_group": "P2/c", "property": "the optical frequencies, with the atoms that move in each", "method": {"name": "lattice dynamics at Γ, starting from the crystal as relaxed in r²SCAN+rVV10", "program": "our DFT code", "run_in": "r²SCAN+rVV10", "as_run": ["Our DFT code calculated the vibrations at Γ from displacements in r²SCAN+rVV10, for the relaxed crystal."], "in_general": "The harmonic frequencies at the zone centre of the primitive cell are calculated in the ground state's own method and magnetic order, for a metal or an insulator. They leave out the longitudinal shift, anharmonicity and the rest of the zone, so they can't show that a crystal is stable. Against 15 or more crystals' measurements, r²SCAN's and HSE06's highest frequency was typically 2 or 3% off, more if soft. Our DFT code gives the force constants, or VASP the forces on displaced atoms, from which our own scripts take them. The scripts impose the crystal's symmetry and the acoustic sum rule, and find the modes."}, "notes": ["Our DFT code calculated the vibrations at Γ from displacements in r²SCAN+rVV10, for the relaxed crystal."], "structure": {"cell": {"a": 4.656, "b": 5.697, "c": 4.902, "beta": 90.47}, "sites": [["Zn", "2e", 0, 0.1787, 0.25], ["W", "2f", 0.5, 0.6834, 0.25], ["O", "4g", 0.2435, 0.1224, 0.5967], ["O", "4g", 0.2821, 0.3944, 0.064]], "relaxed_in": "r²SCAN+rVV10", "starting_structure": "a measured one from the Crystallography Open Database"}, "values": {"lowest_optical_vibration_at_Γ_in_cm⁻¹": 91, "highest_vibration_at_Γ_without_the_longitudinal_shift_in_cm⁻¹": 906}, "notes_on_the_results": {"notes": ["Optical vibrations at Γ in cm⁻¹, each with the element that has the largest share of its kinetic energy: 91 (78% W), 125 (56% Zn), 145 (51% Zn), 149 (74% Zn), 164 (79% Zn), 170 (72% Zn), 183 (74% Zn), 193 (73% O), 201 (49% W), 241 (84% O), 262 (87% O), 279 (40% W), 280 (61% O), 281 (98% O), 319 (98% O), 321 (93% O), 343 (90% O), 345 (98% O), 368 (92% O), 411 (98% O), 436 (99% O), 464 (98% O), 513 (98% O), 518 (96% O), 549 (100% O), 551 (90% O), 664 (96% O), 672 (97% O), 713 (97% O), 760 (89% O), 790 (92% O), 864 (99% O), 906 (97% O). In a polar crystal these are the transverse frequencies.", "Each element's frequency in cm⁻¹, if one of its atoms moved in every primitive cell, all in step, with the other atoms held, as a root mean square over sites and directions: Zn 176, W 254 and O 520. The root mean square of all the frequencies at Γ, with the three acoustic ones as zero, is 443 cm⁻¹."]}, "run_times": {"this_calculation": ["Our DFT code, r²SCAN+rVV10 finite-difference Γ-point phonons with their ground state (12 atoms, 72 k-points): 4.0 min on 16 vCPUs (Intel Xeon)."]}}